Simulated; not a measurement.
{"formula": "Ba4Hf3TiO12", "space_group": "Amm2", "property": "dielectric response", "method": {"name": "r²SCAN perturbation theory, at 0 K", "program": "dft", "known_error": "In our tests against measurements, in r²SCAN, electronic permittivities under 5, in transition metals' compounds, were typically 10% off (4 crystals), and static ones from 20 to 40 were 16% off (20, mostly measured at room temperature)."}, "notes": ["The indices and the reflectance, at normal incidence, hold well below the gap and above the vibrations, and the polarisability is by Clausius and Mossotti's relation. A single permittivity is a mean over directions, and the single index and the reflectance follow from the mean electronic permittivity. The principal indices are listed lowest first, and the birefringence is their spread.", "Tensors have x along a and y in the plane of a and b, and a Born tensor is that of the atom at its site's listed position, with a row for each direction of the field. An element's sites are numbered in the structure's order.", "The listed frequencies are harmonic, at Γ and transverse, with each degenerate set given once. Stability away from Γ wasn't calculated.", "The static permittivity is for a cell that keeps its shape, so it leaves out any part from a piezoelectric strain.", "The values leave out spin–orbit coupling.", "The remaining notes are on the crystal's structure and ground state.", "In a wide-gap oxide of Ti, V, Nb, Ta, Mo or W, the gap in r²SCAN is typically 0 to 15% below the measured edge of absorption, by our tests."], "caution": "Some of these results are doubtful; see the notes after them.", "values": {"static_permittivity": 34.6, "electronic_permittivity": 4.48, "ionic_permittivity": 30.2, "refractive_index": 2.12, "principal_refractive_indices": [2.094, 2.121, 2.132], "birefringence": 0.039, "reflectance_below_the_gap": 0.128, "electronic_polarisability_Å3_per_formula_unit": 36.5, "static_permittivity_tensor": [[40.8, 0, 0], [0, 32.9, 0], [0, 0, 30.2]], "electronic_permittivity_tensor": [[4.55, 0, 0], [0, 4.5, 0], [0, 0, 4.38]], "born_charges_e": [{"site": "Ba1", "mean": 2.77, "tensor": [[2.84, 0, 0], [0, 2.74, 0], [-0.01, 0, 2.73]]}, {"site": "Ba2", "mean": 2.71, "tensor": [[2.59, 0, -0.02], [0, 2.78, 0], [-0.2, 0, 2.76]]}, {"site": "Hf1", "mean": 5.86, "tensor": [[6.03, 0, 0], [0, 5.77, 0], [0, 0, 5.79]]}, {"site": "Hf2", "mean": 5.88, "tensor": [[6.04, 0, -0.05], [0, 5.78, 0], [0.04, 0, 5.8]]}, {"site": "Ti", "mean": 5.21, "tensor": [[5.52, 0, 0], [0, 5.66, 0], [0, 0, 4.46]]}, {"site": "O1", "mean": -2.9, "tensor": [[-4.7, 0, -0.01], [0, -2.0, 0], [-0.02, 0, -1.99]]}, {"site": "O2", "mean": -2.82, "tensor": [[-4.64, 0, -0.2], [0, -1.89, 0], [-0.31, 0, -1.94]]}, {"site": "O3", "mean": -2.87, "tensor": [[-2.09, 0, 0], [0, -3.25, 1.27], [0, 1.26, -3.26]]}, {"site": "O4", "mean": -2.58, "tensor": [[-1.68, 0, 0], [0, -3.37, -1.27], [0, -1.0, -2.7]]}, {"site": "O5", "mean": -2.86, "tensor": [[-2.07, -0.02, 0.01], [0, -3.25, -1.27], [0.01, -1.27, -3.26]]}], "infrared_active_frequencies_cm-1": [60, 65, 65, 91, 105, 105, 107, 108, 114, 114, 114, 120, 142, 149, 153, 158, 164, 187, 206, 207, 215, 219, 220, 231, 235, 239, 242, 263, 264, 284, 299, 327, 354, 404, 409, 475, 485, 510, 515, 516, 522, 524, 526, 555, 701, 721, 728], "permittivity_that_each_adds": [0.04, 0.01, 0.08, 0.0, 0.04, 0.0, 0.09, 0.02, 1.63, 0.53, 2.06, 2.26, 0.01, 0.03, 1.82, 1.67, 0.0, 8.12, 3.44, 3.44, 0.08, 0.17, 0.28, 0.58, 0.35, 0.0, 0.45, 0.01, 0.02, 0.06, 0.0, 0.78, 0.41, 0.01, 0.0, 0.12, 0.01, 0.52, 0.04, 0.02, 0.07, 0.42, 0.33, 0.15, 0.0, 0.0, 0.0], "other_optical_frequencies_cm-1": [60, 91, 114, 213, 222, 246, 259, 286, 323, 518], "highest_polar_longitudinal_frequency_cm-1": 728}, "structure": {"cell": {"a": 16.438, "b": 5.881, "c": 5.898}, "sites": [["Ba", "4c", 0.1272, 0, 0], ["Ba", "4c", 0.3808, 0, 0.0103], ["Hf", "2a", 0, 0, 0.4995], ["Hf", "4c", 0.2543, 0, 0.501], ["Ti", "2b", 0.5, 0, 0.5349], ["O", "4c", 0.1273, 0, 0.4989], ["O", "4c", 0.3822, 0, 0.4903], ["O", "4d", 0, 0.2501, 0.2495], ["O", "4e", 0.5, 0.2382, 0.7372], ["O", "8f", 0.2539, 0.2497, 0.7497]], "relaxed_in": "r²SCAN", "starting_structure": "a guess, made by putting other elements into another crystal's structure, and relaxing or resizing it with learned potentials"}, "ground_state": {"method": "r²SCAN", "program": "dft", "energy_above_hull_meV_per_atom": 2, "magnetic_order": "none"}, "notes_on_the_results": {"notes": ["The k-mesh may be coarse for the vibrations. It wasn't refined further, since a small error in their forces would change the static permittivity by under 4%.", "Of the 30.2 that the ions add to the mean permittivity, 8.12 comes from the vibration at 187 cm⁻¹ (kinetic energy 68% O and 30% Hf), 3.44 from that at 207 cm⁻¹ (79% O and 19% Hf) and 3.44 from that at 206 cm⁻¹ (79% O and 19% Hf). The lowest vibration that adds 0.1 or more is at 114 cm⁻¹ (54% Ba, 33% Hf and 13% O), and adds 1.63. The polar vibrations' mean frequency, weighted by what each adds and taken over inverse squares, is 165 cm⁻¹.", "The lowest optical vibration's kinetic energy is 49% Ba and 44% Hf, and the highest one's 99% O."]}, "run_times": {"this_property": ["r²SCAN DFPT Γ-point phonons, permittivity and Born charges with their ground state (20 atoms, 32 k-points, further k-points of its own for the field's response): 80 s on 16 vCPUs (Intel Xeon)."]}}